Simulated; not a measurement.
{"reaction": "Fe(dmp)3 → Fe(dmp)2 + dmp", "what": "Loss of dmp from tris(3-dimethylaminopropyl)iron as a radical, in the gas", "ligands": {"dmp": "3-dimethylaminopropyl"}, "about": "Each species is calculated as one uncharged molecule in vacuum, in its lowest form found, whatever its form in a real solid, liquid or vapour. Molecules are chosen to fill series, and some have never been made.", "series": ["Loss of dmp from M(dmp)3 as a radical, in the gas", "Loss of X from FeX3 as a radical, in the gas"], "method": {"program": "The DFT code, in Gaussian basis sets, with all electrons and scalar relativity (X2C).", "structures": "Shapes, conformers and spins were searched with the learned potential OrbMol-v2. The lowest few of each spin were then relaxed in PBE0-D3(BJ), which also gave the harmonic vibrations. That used x2c-TZVPPall on C and H, and the energies' basis on other atoms.", "energies": "Single points on those structures, each with a search for lower electronic states, in x2c-TZVPPall (quadruple zeta from K on) with added diffuse functions, and with no counterpoise correction. Open shells are unrestricted, and so is a singlet where that lowers it. Each species has the spin that is lowest in ωB97M-V, which is the main method. ωB97M(2) is a double hybrid. Its second-order term can fail badly for a partly filled d shell, above all in the first row.", "thermal_terms": "An ideal gas at 1 bar, of rigid rotors with PBE0-D3(BJ)'s unscaled harmonic vibrations. The entropy of modes under about 100 cm⁻¹ is damped by Grimme's formula. Only one conformer counts, so entropies and free energies of floppy molecules are rough. All the methods share these terms, and the spin–orbit shift.", "charges_and_bond_orders": "Intrinsic charges and spin populations come from the DFT code's own form of intrinsic atomic orbitals, and bond orders are Wiberg–Mayer indices in similar orbitals.", "spin_orbit_coupling": "Only degenerate radicals' first-order lowering is counted, from their PBE0 orbitals, or for a free atom from the DFT code's built-in PBE atom."}, "check_against_measurements": "This reaction counts as unchecked, as the check had too few cases like it. On 30 measured transition metals' bond enthalpies (nearly all to F, Cl or methyl, and none of them to Zr or Hf), ωB97M-V is off by a mean of 18 kJ/mol (4.8%), and passes the marks that were set beforehand.", "check_of_the_search": "Of 139 random reactions that were searched again, with 2.5 times the effort and other random starts, 0 of 263 species and 2 of 32 saddles came out over 4 kJ/mol lower. The largest fall in a barrier was 41 kJ/mol (13%). The reaction enthalpies moved by a mean of 0.1 kJ/mol (0.04%). That leaves out 1 whose repeat hadn't ended.", "doubts": ["Some of these results are doubtful; see the notes after them."], "products_less_reactants": {"enthalpy_at_298_K_kJ_per_mol": {"ωB97M-V": 138.4, "PBE0-D3(BJ)": 133.4, "r²SCAN-D4": 156.2, "ωB97M(2)": 156.4}, "agreement": "The 4 values agree on its sign. They span 23 kJ/mol, or 17% of ωB97M-V's.", "its_parts_kJ_per_mol": {"ωB97M-V electronic energy": 153.6, "spin–orbit shift": 0.0, "PBE0-D3(BJ) zero-point energy": -19.8, "heating to 298 K": 4.6}, "PBE0-D3(BJ)_entropy_at_298_K_J_per_mol_K": 241, "ωB97M-V_Gibbs_energy_at_1_bar_kJ_per_mol": {"298 K": 67, "500 K": 17, "700 K": -32}, "D3(BJ)_dispersion's_part_of_PBE0's_value_kJ_per_mol": 44.6}, "the_broken_bond_in_PBE0-D3(BJ)": {"ligand": "dmp", "binds": "by 1 of its 2 possible donor atoms", "distances_Å": {"Fe–C": 2.012, "Fe–N": 2.934}, "sum_of_those_bonds'_orders": 0.68, "relaxed_force_constant_N_per_m": 163, "ligand's_intrinsic_charge_e": -0.33, "ligand's_Bader_charge_e": -0.32, "electronic_energy_to_part_the_unrelaxed_fragments_kJ_per_mol": 220, "their_relaxation_afterwards_kJ_per_mol": {"the rest": -31, "the ligand": -40}}, "ceilings_on_the_rate": {"method": "A rough ceiling, as no path was searched: the equilibrium constant, times the rate at which the two products would rejoin if every collision of hard spheres 5 Å across did so, and at most kT/h. A barrier to rejoining, a change of spin or the need to line up makes the real rate lower, perhaps by powers of ten. It's the forward rate alone, in the high-pressure limit, so a small molecule at a reactor's pressure can be far slower, and a surface far faster. The rates aren't checked against measurements, and an error of 10 kJ/mol changes one 8-fold at 300 °C. The methods share their entropies, whose error can be tenfold too, and isn't in the spread.", "200 °C": {"log10_of_the_rate_per_s": {"ωB97M-V": 7.1, "PBE0-D3(BJ)": 7.6, "r²SCAN-D4": 5.1, "ωB97M(2)": 5.1}, "spread_across_methods_in_powers_of_ten": 2.5, "in_ωB97M-V": {"set_by": "the products' parting", "ΔH_kJ_per_mol": 138, "log10_of_the_prefactor_of_exp(−ΔH/RT)_per_s": 22.3}}, "300 °C": {"log10_of_the_rate_per_s": {"ωB97M-V": 9.7, "PBE0-D3(BJ)": 10.2, "r²SCAN-D4": 8.1, "ωB97M(2)": 8.1}, "spread_across_methods_in_powers_of_ten": 2.1, "in_ωB97M-V": {"set_by": "the products' parting", "ΔH_kJ_per_mol": 137, "log10_of_the_prefactor_of_exp(−ΔH/RT)_per_s": 22.2}}, "400 °C": {"log10_of_the_rate_per_s": {"ωB97M-V": 11.6, "PBE0-D3(BJ)": 11.9, "r²SCAN-D4": 10.2, "ωB97M(2)": 10.2}, "spread_across_methods_in_powers_of_ten": 1.8, "in_ωB97M-V": {"set_by": "the products' parting", "ΔH_kJ_per_mol": 137, "log10_of_the_prefactor_of_exp(−ΔH/RT)_per_s": 22.2}}}, "species": [{"species": "Fe(dmp)3", "name": "tris(3-dimethylaminopropyl)iron", "formula": "C15H36FeN3", "spin": "quartet", "⟨S²⟩_in_ωB97M-V": 3.856, "spins_tried": ["doublet", "quartet", "sextet"], "electronic_energies_of_other_low_spins_over_this_one_kJ_per_mol": {"sextet": {"ωB97M-V": 47.3, "PBE0-D3(BJ)": 36.4, "r²SCAN-D4": 36.6, "ωB97M(2)": 60.3}, "doublet": {"ωB97M-V": 56.6, "PBE0-D3(BJ)": 75.4, "r²SCAN-D4": 41.7, "ωB97M(2)": -11.5}}, "starts_relaxed": {"by the learned potential": 118, "by DFT, until clearly higher": 10}, "in_PBE0-D3(BJ)": {"bonds_to_the_centre": [{"ligand": "dmp", "count": 1, "binds": "by 2 of its 2 possible donor atoms", "distances_Å": {"Fe–C": 2.051, "Fe–N": 2.238}, "sum_of_those_bonds'_orders": 0.65, "ligand's_intrinsic_charge_e": -0.41}, {"ligand": "dmp", "count": 1, "binds": "by 1 of its 2 possible donor atoms", "distances_Å": {"Fe–C": 2.012, "Fe–N": 2.934}, "sum_of_those_bonds'_orders": 0.68, "relaxed_force_constant_N_per_m": 163, "ligand's_intrinsic_charge_e": -0.33}, {"ligand": "dmp", "count": 1, "binds": "by 2 of its 2 possible donor atoms", "distances_Å": {"Fe–C": 2.058, "Fe–N": 2.568}, "sum_of_those_bonds'_orders": 0.58, "ligand's_intrinsic_charge_e": -0.51}], "angles_degrees": {"C–Fe–C": [89, 94, 176], "C–Fe–N": [80, 83, 94, 95, 97, 168], "N–Fe–N": [95]}, "centre's_charge_e": {"intrinsic": 1.24, "Bader": 1.2}, "centre's_intrinsic_spin_population": 3.22, "dipole_moment_D": 2.86, "highest_filled_level_eV": -5.05, "orbital_gap_eV": 4.74, "zero_point_energy_kJ_per_mol": 1322.7, "entropy_at_298_K_J_per_mol_K": 673, "strongest_harmonic_infrared_bands_[cm⁻¹,km/mol]": [[2951, 227], [2968, 226], [2996, 163], [3006, 337], [3083, 120]], "atoms_Å": "Fe 0.000 0.000 0.000; C 0.870 0.431 1.807; C 2.384 0.363 1.691; C 2.765 -0.791 0.792; N 2.064 -0.705 -0.502; C 2.247 -1.953 -1.233; C 2.635 0.363 -1.319; H 0.506 -0.370 2.465; H 0.542 1.371 2.254; H 2.894 0.227 2.655; H 2.780 1.298 1.282; H 3.850 -0.857 0.621; H 2.449 -1.726 1.261; H 3.312 -2.134 -1.431; H 1.718 -1.909 -2.183; H 1.858 -2.788 -0.657; H 3.699 0.171 -1.521; H 2.530 1.316 -0.813; H 2.096 0.415 -2.263; C -1.657 0.966 0.609; C -1.578 2.478 0.538; C -1.101 2.991 -0.806; N 0.306 2.715 -1.068; C 1.160 3.565 -0.265; C 0.593 2.904 -2.472; H -2.472 0.613 -0.032; H -1.876 0.654 1.632; H -0.933 2.864 1.332; H -2.565 2.922 0.724; H -1.290 4.076 -0.897; H -1.682 2.502 -1.592; H 1.015 3.363 0.795; H 2.208 3.374 -0.503; H 0.966 4.636 -0.447; H 0.358 3.927 -2.813; H 0.008 2.200 -3.066; H 1.652 2.724 -2.669; C -0.823 -0.561 -1.801; C -1.808 -1.707 -1.610; C -1.256 -2.808 -0.719; N -0.901 -2.324 0.616; C -0.085 -3.290 1.325; C -2.093 -2.084 1.412; H -1.331 0.286 -2.274; H -0.031 -0.867 -2.498; H -2.739 -1.329 -1.178; H -2.104 -2.176 -2.558; H -0.346 -3.208 -1.174; H -1.968 -3.647 -0.641; H -0.631 -4.228 1.513; H 0.222 -2.877 2.287; H 0.810 -3.535 0.755; H -1.811 -1.650 2.372; H -2.758 -1.387 0.913; H -2.638 -3.023 1.598"}}, {"species": "Fe(dmp)2", "name": "bis(3-dimethylaminopropyl)iron", "formula": "C10H24FeN2", "spin": "quintet", "⟨S²⟩_in_ωB97M-V": 6.015, "spins_tried": ["singlet", "triplet", "quintet"], "electronic_energies_of_other_low_spins_over_this_one_kJ_per_mol": {"triplet": {"ωB97M-V": 15.0, "PBE0-D3(BJ)": 34.1, "r²SCAN-D4": -0.4, "ωB97M(2)": -20.5}}, "starts_relaxed": {"by the learned potential": 74, "by DFT, until clearly higher": 7}, "in_PBE0-D3(BJ)": {"bonds_to_the_centre": [{"ligand": "dmp", "count": 2, "binds": "by 2 of its 2 possible donor atoms", "distances_Å": {"Fe–C": 2.081, "Fe–N": 2.25}, "sum_of_those_bonds'_orders": 0.69, "ligand's_intrinsic_charge_e": -0.57}], "angles_degrees": {"C–Fe–C": [161], "C–Fe–N": [85, 106], "N–Fe–N": [115]}, "centre's_charge_e": {"intrinsic": 1.14, "Bader": 1.1}, "centre's_intrinsic_spin_population": 3.79, "dipole_moment_D": 3.09, "highest_filled_level_eV": -4.84, "orbital_gap_eV": 4.52, "zero_point_energy_kJ_per_mol": 876.4, "entropy_at_298_K_J_per_mol_K": 545, "strongest_harmonic_infrared_bands_[cm⁻¹,km/mol]": [[1503, 58], [2974, 159], [2989, 311], [3001, 267], [3074, 169]], "atoms_Å": "Fe 0.000 0.000 0.000; C 1.010 -0.990 -1.527; C 0.621 -0.308 -2.840; C -0.842 0.108 -2.829; N -1.166 0.954 -1.671; C -2.602 1.061 -1.485; C -0.593 2.287 -1.808; H 0.655 -2.032 -1.554; H 2.098 -1.053 -1.439; H 0.771 -0.936 -3.728; H 1.247 0.575 -3.006; H -1.462 -0.789 -2.746; H -1.131 0.622 -3.760; H -3.036 0.066 -1.384; H -2.813 1.628 -0.577; H -3.088 1.565 -2.333; H -0.989 2.802 -2.695; H 0.491 2.223 -1.897; H -0.827 2.874 -0.921; C -0.366 1.174 1.680; C -0.863 0.239 2.783; C -1.759 -0.851 2.214; N -1.100 -1.601 1.135; C -2.058 -2.391 0.383; C -0.053 -2.472 1.656; H -1.169 1.885 1.433; H 0.465 1.784 2.044; H -1.434 0.746 3.572; H -0.014 -0.224 3.297; H -2.646 -0.383 1.775; H -2.108 -1.547 2.994; H -2.844 -1.744 -0.006; H -1.556 -2.875 -0.456; H -2.526 -3.167 1.006; H 0.701 -1.885 2.178; H 0.433 -2.987 0.828; H -0.464 -3.217 2.352"}}, {"species": "dmp", "name": "3-dimethylaminopropyl radical", "formula": "C5H12N", "smiles": "[CH2]CCN(C)C", "spin": "doublet", "⟨S²⟩_in_ωB97M-V": 0.753}], "notes_on_the_results": {"doubts": ["The methods disagree on the spin of Fe(dmp)3: the doublet is lower in ωB97M(2). Every value is for the quartet.", "The methods disagree on the spin of Fe(dmp)2: the triplet is lower in ωB97M(2). Every value is for the quintet."]}, "run_times": ["search over shapes, conformers and spins, with the learned potential OrbMol-v2, 3 runs (18 to 55 atoms): 28 to 1,187 s each on 4 vCPUs (AMD EPYC, Intel Xeon).", "PBE0-D3(BJ) relaxations and vibrations, in the DFT code (55 atoms): 6,415 s on 32 vCPUs (AMD EPYC).", "single points in four functionals, with PBE0's charges and bond orders, in the DFT code, 3 runs (55 atoms): 634 to 1,326 s each on 32 vCPUs (AMD EPYC).", "PBE0-D3(BJ) relaxations and vibrations, in the DFT code (37 atoms): 4,514 s on 16 vCPUs (AMD EPYC).", "single points in four functionals, with PBE0's charges and bond orders, in the DFT code, 2 runs (37 atoms): 767 to 969 s each on 16 vCPUs (AMD EPYC).", "PBE0-D3(BJ) relaxations and vibrations, in the DFT code (18 atoms): 72 s on 8 vCPUs (AMD EPYC).", "single points in four functionals, with PBE0's charges and bond orders, in the DFT code (18 atoms): 45 s on 8 vCPUs (AMD EPYC).", "PBE0-D3(BJ) single points of the two unrelaxed fragments, in the DFT code (37 atoms): 37 s on 16 vCPUs (AMD EPYC)."]}